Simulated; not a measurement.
{"formula": "MoCrIr2", "space_group": "Pmm2", "property": "magnetic moments under pressure", "method": {"name": "r²SCAN, from cells of slightly less and more volume with the shape and atoms relaxed, at 0 K", "program": "dft", "known_error": "In our tests of r²SCAN on three strongly magnetic metals, the net moment's fall with pressure was within 12% of the measured one in two of them, but three times too small in YFe₂, and in 29 crystals whose d ln m/d ln V was 1 or more, another meta-GGA found no magnetic order in half, and typically differed by a factor of two in the rest."}, "notes": ["The values leave out spin–orbit coupling.", "The remaining notes are on the crystal's structure and ground state.", "r²SCAN puts the magnetic metals Cr, Fe and Co too low in energy beside many of their compounds, so one that has been made can seem unstable, most of all where that element is among its competing phases.", "r²SCAN can give a metal moments that are too large, or that the real one lacks, and can choose the wrong order."], "structure": {"cell": {"a": 2.743, "b": 4.382, "c": 4.727}, "sites": [["Mo", "1a", 0, 0, 0], ["Cr", "1b", 0, 0.5, 0.3492], ["Ir", "1c", 0.5, 0, 0.4838], ["Ir", "1d", 0.5, 0.5, 0.8415]], "relaxed_in": "r²SCAN", "starting_structure": "a calculated one from the Open Quantum Materials Database"}, "values": {"log_moment_slope_with_log_volume": 1.7, "hydrostatic_bulk_modulus_GPa": 280}, "ground_state": {"method": "r²SCAN", "program": "dft", "energy_above_hull_meV_per_atom": 5, "magnetic_order": "antiferromagnetic"}, "notes_on_the_results": {"notes": ["With 2% less and more volume (steps of 0.02 in ln V), and the shape and atoms relaxed, in the same magnetic order, the pressure changes by +5.87 and −5.33 GPa, which is a bulk modulus of 280 GPa. Each 1% of volume changes a by 0.32%, b by 0.34% and c by 0.34%.", "The integral of the spin density's size, which is 0.78 μB per atom, changes by −3.48% when squeezed and by +3.33% when stretched, so d ln m/d ln V is 1.70."]}, "run_times": {"this_property": ["r²SCAN relaxation in a fixed cell, 6 runs (8 atoms, 768 k-points, spin-polarised): from 17 s (3 steps) to 77 s (4 steps) on 16 vCPUs, summing to 3.7 min."]}}